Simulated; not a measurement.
{"formula": "NbVWMo3", "space_group": "P2_1/m", "property": "plasma frequency and Fermi velocity", "method": {"name": "r²SCAN", "program": "The DFT code and BoltzTraP2 26.3.1", "known_error": "In our tests on 28 metals, its plasma frequencies missed the measured ones by 13% in the median and were mostly too high, most of all in the magnets Fe and FeSn, at 1.7 and 2.6 times the measured."}, "notes": ["BoltzTraP2 interpolated the bands from 6191 irreducible k-points. The sums over the Fermi surface are at 300 K, without spin–orbit coupling. The plasma frequency is Drude's, unscreened. All electrons are taken to have one mean free path λ, which isn't calculated. Correlations that make electrons heavier are left out."], "values": {"plasma_frequency_eV": 6.58, "rms_fermi_velocity_1e5_m_per_s": 7.23, "resistivity_times_mean_free_path_1e-16_ohm_m2": 8.74, "lowest_plasma_frequency_eV": 6.24, "highest_plasma_frequency_eV": 7.08, "resistivity_times_mean_free_path_along_best_axis_1e-16_ohm_m2": 7.64, "resistivity_times_mean_free_path_along_worst_axis_1e-16_ohm_m2": 9.88}, "structure": {"cell": {"a": 7.032, "b": 3.148, "c": 8.935, "beta": 108.53}, "sites": [["Nb", "2e", 0.0007, 0.25, 0.1273], ["V", "2e", 0.6618, 0.25, 0.7882], ["W", "2e", 0.0001, 0.25, 0.6225], ["Mo", "2e", 0.3362, 0.25, 0.4585], ["Mo", "2e", 0.3403, 0.25, 0.9601], ["Mo", "2e", 0.6615, 0.25, 0.2922]], "relaxed_in": "r²SCAN", "starting_structure": "a calculated one from the Alexandria database"}, "ground_state": {"method": "r²SCAN", "program": "dft", "energy_above_hull_meV_per_atom": 49, "magnetic_order": "none"}, "notes_on_the_results": {"notes": ["The plasma frequency is 7.08 eV along b, 6.40 at 2° from the normal to the bc plane and 6.24 at 2° from c, with a root mean square of 6.58. On their own k-mesh, these sums have 0.50 states per eV and atom at the Fermi level.", "The resistivity times λ is 7.64 × 10⁻¹⁶ Ω m² along b, 9.00 at 4° from the normal to the bc plane and 9.88 at 4° from c, with a harmonic mean of 8.74."]}, "run_times": {"this_property": ["r²SCAN single point with band energies, 15 runs (12 atoms, 264 k-points): from 15 s (bands at 113 k-points) to 44 s (bands at 1,032 k-points) on 16 vCPUs, summing to 7.8 min.", "BoltzTraP2, band interpolation and Boltzmann transport, 4 runs (12 atoms, 11 bands): from 14 s (113 irreducible k-points) to 54 s (2,190 irreducible k-points) on 4 vCPUs (AMD EPYC), summing to 1.8 min.", "BoltzTraP2, band interpolation and Boltzmann transport (12 atoms, 11 bands, 6,191 irreducible k-points): 98 s on 32 vCPUs (AMD EPYC).", "Together these used 3.1 vCPU-hours."]}}